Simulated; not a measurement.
{"formula": "Eu3Rh2H12", "space_group": "P-3m1", "property": "band gap", "method": {"name": "HSE06, without phonons or spin–orbit coupling", "program": "our DFT code", "known_error": "In our tests on three rock-salt chalcogenides of divalent europium, HSE06's gap was 1 to 1.5 eV narrower than the measured one, and we have no test on its other compounds."}, "notes": ["The least direct gap is taken within one spin.", "With divalent europium this gap depends on the code: VASP's is usually about 0.3 eV narrower than our DFT code's.", "HSE06 with spin–orbit coupling isn't set up here for magnets.", "The remaining notes are on the crystal's structure and ground state.", "r²SCAN can make the volume of a compound of divalent Eu 5% too small.", "r²SCAN puts europium's filled 4f states too high, so the real gap may be much wider than r²SCAN's.", "r²SCAN can choose the wrong magnetic order, or give one to a crystal that really has none."], "values": {"band_gap_eV": 1.47, "gap_type": "indirect, but nearly direct", "valence_top_at": "H", "conduction_bottom_at": "M", "least_direct_gap_eV": 1.49, "least_direct_gap_at": "M", "band_gap_with_spin_orbit_eV": null}, "structure": {"cell": {"a": 5.063, "c": 8.431}, "sites": [["Eu", "1a", 0, 0, 0], ["Eu", "2d", "1/3", "2/3", 0.3628], ["Rh", "2d", "1/3", "2/3", 0.7517], ["H", "6i", 0.1775, 0.8225, 0.6377], ["H", "6i", 0.4852, 0.5148, 0.868]], "relaxed_in": "r²SCAN", "starting_structure": "a guess, made by putting other elements into another crystal's structure, and relaxing or resizing it with learned potentials"}, "ground_state": {"method": "r²SCAN", "program": "our DFT code", "energy_above_hull_meV_per_atom": 0, "band_gap_eV": 0.07, "magnetic_order": "ferromagnetic"}, "notes_on_the_results": {"notes": ["Both edges belong to the majority spin."]}, "run_times": {"this_property": ["Our DFT code, HSE06 single point with band energies (17 atoms, 48 k-points, bands at 5 k-points, spin-polarised): 44 s on 16 vCPUs (Intel Xeon)."]}}